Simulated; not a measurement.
{"formula": "Rb2HgNp3S8", "space_group": "R3m", "property": "band gap", "method": {"name": "HSE06, without phonons or spin–orbit coupling", "program": "dft", "known_error": "We have no test on such magnets, and in our tests on four magnetic dioxides of actinides HSE06 missed the measured gap by 0.3 eV on average."}, "notes": ["Whether the gap is direct is judged in the zone of the magnetic cell, which is twice as large as the crystal's primitive cell and folds its bands.", "Spin–orbit coupling, which is left out, splits a partly filled f shell, and may change this gap markedly.", "The remaining notes are on the crystal's structure and ground state.", "A partly filled 5f shell has several states in r²SCAN, and a calculation can end in one that is up to 0.1 eV per atom above the lowest, with another gap and another ranking of the magnetic orders.", "The ground state's moments on neptunium are the spins alone, without the orbital moments that spin–orbit coupling brings. The real moments on neptunium, and their order, may be quite different, or they may vanish.", "r²SCAN puts the filled 5f levels of neptunium too high and the empty ones too low, so the real gap may be much wider than r²SCAN's.", "r²SCAN+rVV10 can choose the wrong magnetic order, or give one to a crystal that really has none."], "caution": "The crystal's structure or ground state is in some doubt; see the notes after the results.", "values": {"band_gap_eV": 2.3, "gap_type": "direct", "least_direct_gap_eV": 2.3, "band_gap_with_spin_orbit_eV": null}, "structure": {"cell": {"a": 8.067, "c": 24.118}, "sites": [["Rb", "3a", 0, 0, 0], ["Rb", "3a", 0, 0, 0.3536], ["Hg", "3a", 0, 0, 0.5485], ["Np", "9b", 0.1677, 0.8323, 0.8277], ["S", "3a", 0, 0, 0.221], ["S", "3a", 0, 0, 0.7701], ["S", "9b", 0.1566, 0.8434, 0.1044], ["S", "9b", 0.1781, 0.8219, 0.5599]], "relaxed_in": "r²SCAN+rVV10", "starting_structure": "a calculated one from the Alexandria database"}, "ground_state": {"method": "r²SCAN+rVV10", "program": "dft", "energy_above_hull_meV_per_atom": 78, "band_gap_eV": 1.04, "band_gap_with_spin_orbit_eV": 0.97, "magnetic_order": "antiferromagnetic"}, "notes_on_the_results": {"notes": ["HSE06 with spin–orbit coupling isn't set up here for magnets. The change that the coupling makes in r²SCAN+rVV10 would leave a gap of 2.23 eV, but what it does to this partly filled shell there needn't hold in HSE06.", "The remaining notes are on the crystal's structure and ground state.", "The crystal's relaxation moved far from the starting structure."]}, "run_times": {"this_property": ["HSE06 single point with band energies, with its SCF unconverged, 2 runs (28 atoms, 15 k-points, bands at 5 k-points, spin-polarised): 1.7 to 2.0 min each on 32 vCPUs (AMD EPYC).", "PBEsol+U single point, 2 runs (28 atoms, 4 k-points, spin-polarised): 17 s to 2.8 min each on 4 vCPUs (AMD EPYC).", "PBEsol+U search for the lowest filling of the orbitals (28 atoms, 4 k-points, spin-polarised, light settings): 6.8 min on 4 vCPUs (AMD EPYC).", "HSE06 single point with band energies (28 atoms, 15 k-points, bands at 5 k-points, spin-polarised): 26 min on 32 vCPUs (AMD EPYC).", "Together these used 17 vCPU-hours."]}}